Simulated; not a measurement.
{"formula": "Li2YbVF8", "space_group": "I-4", "property": "magnetic ground state among collinear orders", "method": {"name": "r²SCAN+U (U = 1 eV on V)", "program": "dft", "known_error": "On oxides and halides with a U in our tests, it told rightly whether a magnet has a net moment or is an antiferromagnet in 158 of 184, missed measured ordered moments by 0.3 μB on average, and gave an order to 10 of 11 that really have none."}, "notes": ["The moments are spins alone, and a site's is that within a sphere whose radius is about 0.4 of its atom's shortest bond.", "The values with spin–orbit coupling rest on a further run, with no atom moved and the spins started along c. All the others leave it out.", "r²SCAN binds trivalent Yb too weakly, by about 0.6 eV for each Yb atom beyond its usual error, and divalent YbCl₂ by 0.4, in our tests against measurement. It also puts Yb's filled 4f levels too high, which narrows the gap of a compound of divalent Yb or closes it.", "Beside the open 4f shell of trivalent Ce, Eu or Yb, the gap in r²SCAN+U usually opens at the 4f levels, and was 4 to 8 times too narrow in our tests on five oxides."], "caution": "Some of these results are doubtful; see the notes after them.", "values": {"magnetic_order": "ferrimagnetic", "kind_of_order_is_decided_in_this_method": true, "net_moment_μB_per_formula_unit": 1.0, "magnetisation_T": 0.092, "site_moments_μB": {"Yb": -0.95, "V": 1.62}, "with_spin_orbit": {"sizes_of_spin_moments_μB": {"Yb": 0.88, "V": 1.62}, "net_spin_moment_μB_per_formula_unit": 1.08}, "without_it_on_the_same_k_points": {"sizes_of_spin_moments_μB": {"Yb": 0.95, "V": 1.62}, "net_spin_moment_μB_per_formula_unit": 1.0}, "list_of_orders": [{"order": "the ground state's order (spins opposed in none of the V–V pairs at 4.99 Å, none at 6.20 Å and all of the V–Yb pairs at 3.57 Å)", "energy_meV_per_magnetic_atom": -4.7}, {"order": "spins opposed in half of the V–V pairs at 4.99 Å, half at 6.20 Å and 3/4 of the V–Yb pairs at 3.57 Å", "energy_meV_per_magnetic_atom": -3.4}, {"order": "spins opposed in none of the V–V pairs at 4.99 Å, all at 6.20 Å and half of the V–Yb pairs at 3.57 Å", "energy_meV_per_magnetic_atom": -2.5}, {"order": "spins opposed in all of the V–V pairs at 4.99 Å, half at 6.20 Å and half of the V–Yb pairs at 3.57 Å", "energy_meV_per_magnetic_atom": -2.4}, {"order": "parallel spins", "energy_meV_per_magnetic_atom": 0}]}, "structure": {"cell": {"a": 4.992, "c": 10.191}, "sites": [["Li", "2a", 0, 0, 0], ["Li", "2c", 0, 0.5, 0.25], ["Yb", "2b", 0, 0, 0.5], ["V", "2d", 0, 0.5, 0.75], ["F", "8g", 0.1732, 0.2744, 0.9069], ["F", "8g", 0.198, 0.7812, 0.3329]], "relaxed_in": "r²SCAN+U (U = 1 eV on V)", "starting_structure": "a calculated one from the Alexandria database"}, "ground_state": {"method": "r²SCAN+U", "program": "dft", "energy_above_hull_meV_per_atom": 49}, "notes_on_the_results": {"notes": ["A run with spin–orbit coupling can settle in several states, so it was started both afresh and from the saved density of a run without the coupling. The start from the density gives the values with the coupling, since it ended 279 meV per Yb atom below the fresh start, which had no gap, or one under 0.05 eV. These starts can't rule out a still lower state. Each run that read the density was on the DFT code, and its time includes a repeat of the run that saved it.", "By their coarse meshes of k-points, the list's energies can be several meV off.", "Spins are opposed in all of the V–Yb pairs at 3.57 Å and in none of the V–V pairs at 4.99 Å.", "This is the lowest state found from seven collinear starts. The list's distances and energies, per Yb or V atom, are from rougher runs with fewer k-points, on the structure relaxed from parallel spins. With the full k-points, and relaxed only where that promised a gain, this state lies 4.7 meV per Yb or V atom below parallel spins. Relaxing this order promised next to no gain, so its structure is the one to which the parallel start relaxed. The list leaves out further states, from −2.4 up.", "The electrons with a U may settle in several states, and this is the lowest that a search found in this cell. A run that starts from free atoms' orbitals, with high parallel spins, ends instead in a metal. That lies 33 meV per atom above the lowest state that a search of the orbitals finds, with both on a starting guess that a learned potential had relaxed and DFT hadn't."]}}